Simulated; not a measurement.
{"formula": "Cu2CrF6", "space_group": "Pnnm", "property": "a calculation that gave no result", "of": {"calculation": "magnetocrystalline anisotropy", "settings": {"functional": "r2SCAN", "self-consistent": false}}, "method": {"name": "magnetocrystalline anisotropy, for the crystal as relaxed in r²SCAN+U (U = 3 eV on Cu and 1 eV on Cr)", "program": "dft"}, "notes": ["The remaining notes are on the crystal's structure and ground state.", "r²SCAN+U can choose the wrong magnetic order, or give one to a crystal that really has none."], "caution": "The crystal's structure or ground state is in some doubt; see the notes after the results.", "structure": {"cell": {"a": 4.821, "b": 5.48, "c": 8.614}, "sites": [["Cu", "4e", 0, 0, 0.1891], ["Cr", "2c", 0, 0.5, 0], ["F", "4g", 0.1766, 0.1833, 0], ["F", "8h", 0.234, 0.6343, 0.1577]], "relaxed_in": "r²SCAN+U (U = 3 eV on Cu and 1 eV on Cr)", "starting_structure": "a calculated one from the Alexandria database"}, "ground_state": {"method": "r²SCAN+U", "program": "dft", "energy_above_hull_meV_per_atom": 75, "magnetic_order": "ferrimagnetic", "kind_of_order_is_decided_in_this_method": false}, "notes_on_the_results": {"notes": ["The anisotropy is not settled, since the spins' response to spin–orbit coupling comes out unstable. An unstable response may be the method's fault, or the calculated collinear order may be no minimum.", "The remaining notes are on the crystal's structure and ground state.", "The lowest calculated mixture of competing phases rests on the fitted energy of Cu, with which that metal's compounds are usually off by 0.1 eV for each of its atoms, and seldom by over 0.3. Alloys and other metal-rich compounds of Cu are left out in r²SCAN+U, and one of them might lower the mixture.", "The magnetic order is undecided, since the lowest states are too close to rank with confidence.", "The crystal comes out as a metal with its U, which suits insulators: a U favours moments, and an order of charges or orbitals that would open a gap can be missed."]}, "run_times": {"this_calculation": ["r²SCAN single point with force-theorem magnetic anisotropy, stopped by an error, 3 runs (18 atoms, 192 k-points, spin-polarised): 55 s to 1.9 min each on 16 vCPUs (AMD EPYC), summing to 3.9 min."]}}